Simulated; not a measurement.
{"formula": "Ti5IrGa2", "space_group": "I4/mmm", "property": "electric field gradients and quadrupole couplings", "method": {"name": "r²SCAN", "program": "dft", "known_error": "These runs use the DFT code's usual PAW data, as the ground state did."}, "notes": ["The gradients are for atoms at rest. Vzz is the tensor's principal value of largest size. A coupling is the size of eQVzz/h, for the isotope's tabulated quadrupole moment Q (Stone, IAEA, INDC(NDS)-0833, 2021). A site's number counts its element's sites in the structure's order.", "Spin–orbit coupling is left out, which can move the gradients at and beside Ir. In our tests it moved some heavy elements' by next to nothing, and Bi's in Bi₂Se₃ by over half.", "The gradients are those of the magnetic state, whose order, uneven filling of the orbitals or slight distortion can give a site a gradient or an asymmetry that the structure's symmetry forbids. Where it makes a site's atoms differ, the largest is given. An NQR line leaves out the hyperfine field of that order, which would split it."], "caution": "Some of these results are doubtful; see the notes after them.", "values": {"sites": {"Ti1": {"Vzz_1e21_V_per_m2": 1.09, "asymmetry": 0.06, "isotope": "49Ti", "quadrupole_coupling_size_MHz": 6.49, "highest_NQR_line_MHz": 1.39}, "Ti2": {"Vzz_1e21_V_per_m2": 1.52, "asymmetry": 0.46, "isotope": "49Ti", "quadrupole_coupling_size_MHz": 9.05, "highest_NQR_line_MHz": 1.9}, "Ir": {"Vzz_1e21_V_per_m2": 24.8, "asymmetry": 0.0, "Vzz_axis": "along c", "isotope": "191Ir", "quadrupole_coupling_size_MHz": 489, "highest_NQR_line_MHz": 245}, "Ga": {"Vzz_1e21_V_per_m2": -1.03, "asymmetry": 0.01, "isotope": "69Ga", "quadrupole_coupling_size_MHz": 4.25, "highest_NQR_line_MHz": 2.12}}}, "structure": {"cell": {"a": 4.539, "c": 12.017}, "sites": [["Ti", "2a", 0, 0, 0], ["Ti", "8g", 0, 0.5, 0.1216], ["Ir", "2b", 0, 0, 0.5], ["Ga", "4e", 0, 0, 0.2456]], "relaxed_in": "r²SCAN", "starting_structure": "a calculated one from the Alexandria database"}, "ground_state": {"method": "r²SCAN", "program": "dft", "energy_above_hull_meV_per_atom": 74, "magnetic_order": "antiferromagnetic", "kind_of_order_is_decided_in_this_method": false}, "notes_on_the_results": {"notes": ["By Löwdin's projections in the DFT code, Ir's d orbitals hold 7.85 electrons, and dxy + dx²−y² − (dxz + dyz)/2 − dz² is +0.05, with z along the axis of Vzz. These counts move charge from anions to cations, so they compare only between sites with like neighbours, and to about 0.03 electron. A positive imbalance makes Vzz more positive, but uneven p orbitals, which aren't counted, often outweigh it.", "The gradient at Ir is less sure than the known error says.", "At Ti1, Ti2 and Ga, a coarser mesh of k-points may change the gradient by up to a quarter, or by 0.04 × 10²¹ V/m² where it is small.", "The remaining notes are on the crystal's structure and ground state.", "The magnetic order is undecided, since the lowest states are too close to rank with confidence. Only some starts reach its moments, and DFT often gives such a metal moments that the real one lacks, so this one's may not be real."]}, "run_times": {"this_property": ["r²SCAN single point with electric field gradients (16 atoms, 800 k-points, spin-polarised): 4.3 min on 16 vCPUs (Intel Xeon).", "r²SCAN single point with electric field gradients on a coarser k-mesh as a check (16 atoms, 392 k-points, spin-polarised): 2.6 min on 16 vCPUs (Intel Xeon).", "r²SCAN single point (16 atoms, 400 k-points, spin-polarised): 78 s on 16 vCPUs (AMD EPYC).", "Together these used 2.2 vCPU-hours."]}}